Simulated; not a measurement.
{"formula": "SrSnS2", "space_group": "P2_1/c", "property": "band gap under pressure", "method": {"name": "r²SCAN+rVV10, from cells of slightly less and more volume with the shape and atoms relaxed, at 0 K", "program": "dft", "known_error": "In our tests of r²SCAN on nine mostly stiff crystals without moments, the gap's dE/d ln V was on average 1.0 eV from the measured one and its dE/dP 7 meV per GPa, though a soft crystal's error per GPa can be many times that."}, "notes": ["The slopes leave out spin–orbit coupling, which can change them.", "The remaining notes are on the crystal's structure and ground state.", "The gap in r²SCAN+rVV10 is typically 20 to 30% too narrow, by our tests."], "caution": "Some of these results are doubtful; see the notes after them.", "values": {"gap_slope_with_pressure_meV_per_GPa": -3.4, "gap_slope_with_log_volume_eV": 0.12, "least_direct_gap_slope_with_log_volume_eV": -0.18, "hydrostatic_bulk_modulus_GPa": 36.8}, "structure": {"cell": {"a": 5.94, "b": 11.751, "c": 5.986, "beta": 95.4}, "sites": [["Sr", "4e", 0.0451, 0.1226, 0.2617], ["Sn", "4e", 0.4688, 0.6265, 0.7041], ["S", "4e", 0.097, 0.1236, 0.7663], ["S", "4e", 0.4479, 0.6543, 0.1357]], "relaxed_in": "r²SCAN+rVV10", "starting_structure": "a calculated one from the Open Quantum Materials Database"}, "ground_state": {"method": "r²SCAN+rVV10", "program": "dft", "energy_above_hull_meV_per_atom": 0, "band_gap_eV": 1.54, "band_gap_with_spin_orbit_eV": 1.52, "magnetic_order": "none"}, "notes_on_the_results": {"notes": ["With 2% less and more volume (steps of 0.02 in ln V), and the shape and atoms relaxed, the pressure changes by +0.77 and −0.70 GPa, which is a bulk modulus of 36.8 GPa. Each 1% of volume changes a by 0.28%, b by 0.42% and c by 0.27%, and the angles too.", "The r²SCAN+rVV10 gap changes by −1 meV when squeezed and by +4 meV when stretched, so dE/d ln V is 0.12 eV and dE/dP is −3.4 meV per GPa. The two sides differ, so that slope is rough.", "The least direct gap changes by +2 meV when squeezed and by −5 meV when stretched, so its dE/d ln V is −0.18 eV and its dE/dP is 4.9 meV per GPa. The two sides differ, so that slope is rough.", "A slope of under 1 eV in the volume is within the method's error, so even its sign is unsure."]}, "run_times": {"this_property": ["r²SCAN+rVV10 relaxation in a fixed cell, 7 runs (16 atoms, 100 k-points): from 30 s (3 steps) to 43 s (5 steps) on 16 vCPUs (AMD EPYC), summing to 4.2 min.", "r²SCAN+rVV10 single point with band energies, 3 runs (16 atoms, 24 k-points, bands at 38 k-points): 10 to 12 s each on 16 vCPUs (AMD EPYC), summing to 32 s.", "Together these used 77 vCPU-minutes."]}}